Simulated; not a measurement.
{"formula": "Na2UO2(P2O7)", "space_group": "Pna2_1", "property": "orbital make-up of the electronic states", "method": {"name": "r²SCAN, with Löwdin's projections of the states", "program": "our DFT code", "known_error": "In our tests on 61 crystals, our DFT code and VASP agreed within 0.05 eV on a centre and 1 point on a share nine times in ten, but another choice of orbitals often changes a share by 10 to 60% of itself, and typically moves a centre by 0.1 eV, or by 0.3 for an early metal's d and 0.7 for a metal's p."}, "notes": ["Our DFT code projects the states on free atoms' orbitals, made orthogonal by Löwdin's method, and our own script averages over energy, so counts and shares are approximate.", "A shell's centre is the mean energy of the middle 80% of its filled states, over all its element's atoms, and its marks are the means around their 10% and 90% points. Its count includes its share of the bonds, so a formally empty shell has one too.", "What a shell has below the lowest energy that is counted, as in the 2s bands of N, O and F, is left out, so its count can be short.", "Energies are from the valence-band top, and states are counted down to −12 eV. A shell may have gaps between its marks, so its centre is a mean and needn't be a level. Weight in a distant band can pull a mark far out, and the centre too.", "In reality the 5f states of U are much changed by spin–orbit coupling and by correlation, which are left out, so their figures are only a rough guide.", "The shares of the highest filled and the lowest empty state are means over any states that are degenerate with them. Those within 0.3 eV can differ, since a flatter band nearby can outweigh that state.", "The rest of the states lies in shells that aren't named, such as most elements' outer s, or in no orbital, as between the atoms. Most metals' empty p shells aren't projected on, so their neighbours' counts and shares take in part of that weight.", "The d shell of U is wide enough to take in part of the neighbours' states, so its weight in the filled states can be too high.", "The remaining notes are on the crystal's structure and ground state.", "Where empty 5f levels set the gap, that in r²SCAN can be far narrower than a hybrid functional's, and we haven't tested it against measurement.", "With spin–orbit coupling a gap in r²SCAN is usually too narrow, so it needn't be nearer the real one than the gap without."], "caution": "The crystal's structure or ground state is in some doubt; see the notes after the results.", "structure": {"cell": {"a": 13.317, "b": 8.089, "c": 6.976}, "sites": [["Na", "4a", 0.0327, 0.017, 0], ["Na", "4a", 0.1643, 0.265, 0.2672], ["U", "4a", 0.2001, 0.7507, 0.2601], ["P", "4a", 0.0767, 0.3421, 0.7604], ["P", "4a", 0.0972, 0.7113, 0.7601], ["O", "4a", 0.0109, 0.8308, 0.7567], ["O", "4a", 0.0214, 0.7533, 0.2515], ["O", "4a", 0.0437, 0.5314, 0.7764], ["O", "4a", 0.14, 0.2915, 0.9337], ["O", "4a", 0.1447, 0.3164, 0.5882], ["O", "4a", 0.1762, 0.9697, 0.264], ["O", "4a", 0.1613, 0.7121, 0.5798], ["O", "4a", 0.1639, 0.7334, 0.9357], ["O", "4a", 0.2247, 0.5343, 0.2505]], "relaxed_in": "r²SCAN", "starting_structure": "a measured one from the Crystallography Open Database"}, "values": {"filled_shells": {"U 6d": {"electrons_per_atom": 1.7, "centre_eV": -3.43, "lower_mark_eV": -5.8, "upper_mark_eV": -2.0}, "U 5f": {"electrons_per_atom": 2.6, "centre_eV": -1.7, "lower_mark_eV": -3.8, "upper_mark_eV": -0.4}, "P 3p": {"electrons_per_atom": 1.1, "centre_eV": -5.03, "lower_mark_eV": -8.7, "upper_mark_eV": -2.3}, "O 2p": {"electrons_per_atom": 4.8, "centre_eV": -2.53, "lower_mark_eV": -5.9, "upper_mark_eV": -0.5}}, "shares_within_0.3_eV_of_the_valence_band_top_percent": {"O 2p": 86, "U 5f": 10, "the rest": 4}, "shares_within_0.3_eV_of_the_conduction_band_bottom_percent": {"U 5f": 94, "O 2p": 4, "the rest": 1}, "shares_of_the_highest_filled_state_percent": {"O 2p": 97, "U 5f": 1, "the rest": 2}, "shares_of_the_lowest_empty_state_percent": {"U 5f": 97, "O 2p": 2, "the rest": 1}}, "ground_state": {"method": "r²SCAN", "program": "our DFT code", "energy_above_hull_meV_per_atom": 0, "magnetic_order": "none"}, "notes_on_the_results": {"notes": ["The remaining notes are on the crystal's structure and ground state.", "The ground state's band edges weren't searched for again with spin–orbit coupling, so its gap with that may be too wide."]}, "run_times": {"this_property": ["Our DFT code, r²SCAN single point with density of states (56 atoms, 36 k-points, 280-point k-mesh for the density of states): 5.4 min on 16 vCPUs (AMD EPYC)."]}}